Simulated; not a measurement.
{"formula": "SrMg14FeO16", "space_group": "Pmmm", "property": "effective masses", "method": {"name": "r²SCAN+U without spin–orbit coupling or phonons, as the bare bands' conductivity masses, averaged over each edge's carriers at 300 K", "program": "The DFT code and BoltzTraP2 26.3.1"}, "notes": ["A carrier's mass is the harmonic mean over directions.", "The distance to the next band is the least at one k-point, among the states within 0.1 eV of the edge.", "The moments are held in their order, which a real crystal may have lost at 300 K. Another order, even of nearly the same energy, can halve or double a heavy mass.", "Values are capped at 50 mₑ. A heavier mass is only rough, and the interpolation's noise can make it far too light.", "The calculated cell is nearly 32 copies of a smaller one. That folds the bands, so the next band can be the same one, brought from another wavevector.", "These masses can depend strongly on the U, and with the same U two codes differed by a quarter in one of our tests. Real carriers in such a crystal may hop as small polarons, which are left out.", "The remaining notes are on the crystal's structure and ground state.", "In our tests on oxides, the gap in r²SCAN with a U missed measured ones by 0.5 eV on average, and was about as often too wide as too narrow.", "r²SCAN+U can choose the wrong magnetic order, or give one to a crystal that really has none."], "caution": "Some of these results are doubtful; see the notes after them.", "structure": {"cell": {"a": 4.359, "b": 8.539, "c": 8.596}, "sites": [["Sr", "1a", 0, 0, 0], ["Mg", "1c", 0, 0, 0.5], ["Mg", "1g", 0, 0.5, 0.5], ["Mg", "2o", 0.5, 0.2597, 0], ["Mg", "2p", 0.5, 0.2519, 0.5], ["Mg", "2s", 0.5, 0, 0.26], ["Mg", "2t", 0.5, 0.5, 0.2507], ["Mg", "4u", 0, 0.2559, 0.2578], ["Fe", "1e", 0, 0.5, 0], ["O", "1b", 0.5, 0, 0], ["O", "1d", 0.5, 0, 0.5], ["O", "1f", 0.5, 0.5, 0], ["O", "1h", 0.5, 0.5, 0.5], ["O", "2m", 0, 0.2704, 0], ["O", "2n", 0, 0.2528, 0.5], ["O", "2q", 0, 0, 0.2717], ["O", "2r", 0, 0.5, 0.2621], ["O", "4v", 0.5, 0.2501, 0.2496]], "relaxed_in": "r²SCAN+U (U = 2.5 eV on Fe)", "starting_structure": "a calculated one from the Materials Project"}, "values": {"electron_mass_mₑ": 0.37, "electron_masses_by_direction_mₑ": {"along a": 0.36, "along c": 0.36, "along b": 0.38}, "electron_density_of_states_mass_mₑ": 0.36, "effective_density_of_conduction_states_at_300_K_per_cm3": 5.4e+18, "distance_to_the_next_conduction_band_of_its_spin_eV": 0.73, "hole_mass_mₑ": 28, "hole_masses_by_direction_mₑ": {"along a": 12, "along c": 41, "along b": "over 50"}, "hole_density_of_states_mass_mₑ": 12, "effective_density_of_valence_states_at_300_K_per_cm3": 1e+21, "distance_to_the_next_valence_band_of_its_spin_eV": 0.54}, "ground_state": {"method": "r²SCAN+U", "program": "dft", "energy_above_hull_meV_per_atom": 110, "magnetic_order": "antiferromagnetic"}, "notes_on_the_results": {"notes": ["Holes: 12.1 mₑ along a, 40.6 along c and 73000 along b, with a harmonic mean of 28.1. Their density-of-states mass, with all bands and valleys, is 11.7 mₑ. At the edge's own wavevector, the next band of its spin lies 0.72 eV lower. Among the states within 0.1 eV of the edge, that vertical distance falls to about 0.54 eV.", "The remaining notes are on the crystal's structure and ground state.", "The lowest calculated mixture of competing phases rests on the fitted energy of Fe, with which that metal's compounds are usually off by 0.1 eV for each of its atoms, and seldom by over 0.3. Alloys and other metal-rich compounds of Fe are left out in r²SCAN+U, and one of them might lower the mixture."], "on_the_method": {"known_error": "We have no test on magnets or on bands as narrow as its holes', whose masses depend strongly on the functional and the U, and whose real carriers often hop as small polarons."}}, "run_times": {"this_property": ["r²SCAN+U single point with band energies, 6 runs (64 atoms, 81 k-points, spin-polarised): from 63 s (bands at 24 k-points) to 8.0 min (bands at 320 k-points) on 16 vCPUs (AMD EPYC), summing to 23 min.", "BoltzTraP2, band interpolation and Boltzmann transport (64 atoms, 4 bands, 182 irreducible k-points): 6 s on 4 vCPUs (AMD EPYC).", "Together these used 6.0 vCPU-hours."]}}